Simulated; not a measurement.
{"formula": "CoRuZnSn", "space_group": "F-43m", "property": "magnetocrystalline anisotropy and orbital moments", "method": {"name": "r²SCAN with spin–orbit coupling, in the projected form, by second variation, summed by tetrahedra", "program": "dft", "known_error": "On 20 ferromagnetic metals in our tests, given their measured structures and orders, it had the measured easy direction for 16 and the anisotropy constant within a factor of two for 10, but another order can reverse its sign. r²SCAN has no unique form for spins that can tilt. On 60 random magnets with small cells, in the DFT code but with smearing, older PAW data and coarser k-meshes, the spin–orbit part in its multicollinear form, which we trust less, differed from the projected form's by a median of 21%, and had the other sign for 6. In the projected form, second variation came within 10% of self-consistent runs for 56 of the 58 of those that had both."}, "notes": ["In the calculated order, spins are opposed in half of the Co–Co pairs at 4.32 Å and in all at 6.12 Å. The real crystal's pattern can be another.", "The anisotropy is for 0 K, and includes the dipolar energy. We haven't tested the orbital moments against measurements.", "The remaining notes are on the crystal's structure and ground state.", "r²SCAN puts the magnetic metals Cr, Fe and Co too low in energy beside many of their compounds, so one that has been made can seem unstable, most of all where that element is among its competing phases."], "caution": "The crystal's structure or ground state is in some doubt; see the notes after the results.", "values": {"anisotropy_constant_MJ_per_m3": 0.26, "anisotropy_energy_meV_per_magnetic_atom": 0.092, "easy_axis": "[1 −1 1]", "direction_is_clear_of_the_k_point_error": true, "orbital_moments_μB": {"spins along [1 −1 1]": {"Co": 0.048, "Sn": -0.002}, "spins along [110]": {"Co": 0.047, "Sn": 0.002}}}, "structure": {"cell": {"a": 6.116}, "sites": [["Co", "4a", 0, 0, 0], ["Ru", "4b", 0.5, 0.5, 0.5], ["Zn", "4c", 0.25, 0.25, 0.25], ["Sn", "4d", 0.75, 0.75, 0.75]], "relaxed_in": "r²SCAN", "starting_structure": "a calculated one from the Open Quantum Materials Database"}, "ground_state": {"method": "r²SCAN", "program": "dft", "energy_above_hull_meV_per_atom": 127, "magnetic_order": "antiferromagnetic"}, "notes_on_the_results": {"notes": ["Spin–orbit coupling is added to the collinear state by second variation. In r²SCAN the spin moments within atomic spheres are Co ±1.26 μB.", "The easy axis is [1 −1 1]. Spins at right angles to it, along [110], cost 0.092 meV per magnetic atom more, so K = 0.258 MJ/m³, to within about 0.035 from the k-points and how they are summed. The order has less symmetry than the crystal, and this is for the domain whose spins are reversed by the shortest step along [101] and kept by that along [011].", "In meV per magnetic atom, the energy along [110] less that along [1 −1 1] is made of +0.093 from spin–orbit coupling in second variation with smearing, +0.003 from removing the smearing and −0.005 from the dipolar fields between the atoms (without a sample's shape). Half the change in each element's spin–orbit energy is Co +0.029, Ru +0.072, Zn −0.005, Sn −0.001. That splits what two elements cause together equally between them, and would add up to the first part if second order were exact.", "Orbital moments are means over a site's atoms, projected on orthogonalised (Löwdin) atomic orbitals, in second variation, and positive where parallel to the atom's spin.", "The dipolar part is summed over the spin density of the run without spin–orbit coupling. It leaves out each atom's field on itself, taking an atom to be all the points that lie nearest to it.", "In its projected form, r²SCAN sees the spin density only along the direction that is being tested, so a tilt of the spins away from that direction has no exchange field.", "The finest k-mesh has 10,584 points. The directions' energies are summed on it by tetrahedra, which have no smearing but converge more slowly with the k-mesh. The density, the spin and orbital moments and the elements' shares have a Gaussian smearing of 0.1 eV. The PAW data and the cutoff, of 561 eV, are the defaults of the DFT code.", "The remaining notes are on the crystal's structure and ground state.", "Only some starts reach its moments, and DFT often gives such a metal moments that the real one lacks, so this one's may not be real."]}, "run_times": {"this_property": ["r²SCAN single point (8 atoms, 392 k-points, spin-polarised): 34 s on 4 vCPUs (Intel Xeon).", "NumPy and SciPy, dipolar sum over the spin density: 4 s on 4 vCPUs (Intel Xeon).", "r²SCAN single point with force-theorem magnetic anisotropy, continued from the converged state, 3 runs (8 atoms, 392 k-points, spin-polarised): from 2.3 min to 20 min (10,584-point k-mesh for the non-self-consistent bands) on 4 vCPUs (Intel Xeon), summing to 30 min.", "Together these used 2.0 vCPU-hours."]}}